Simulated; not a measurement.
{"conductor": "NiAl (CsCl type)", "grain_boundary": "asymmetric 52.2° boundary (3 -4 0)/(2 -11 10) (Σ75)", "guest": "C", "series": ["C at the asymmetric 52.2° boundary (3 -4 0)/(2 -11 10) (Σ75) of NiAl (CsCl type)", "4.88 guests per nm² at the asymmetric 52.2° boundary (3 -4 0)/(2 -11 10) (Σ75) of NiAl (CsCl type)"], "method_of_the_energies": "Plane-wave PAW DFT in our DFT code, at 0 K, without vibrations or spin–orbit coupling. The periodic cell has 314 atoms, and two boundaries about 15 Å apart, which an inversion makes alike. r²SCAN relaxed its atoms (to 0.015 eV/Å, on a coarser mesh, and without the program's test for saddles) and its third vector. The energies are single points on a mesh of 18 k-points in the whole zone, in a single layer along the normal, with a Gaussian smearing of 0.15 eV extrapolated to none, and with the search for lower electronic states on. Those in PBEsol and RPBE are on r²SCAN's structures, scaled evenly to each method's own bulk volume. The plane waves fade out smoothly around 540 eV in r²SCAN, 510 eV in PBEsol and 510 eV in RPBE. The segregation energy is the mean cost of moving a guest to the boundary from the perfect crystal, so a negative one favours the boundary. In the perfect crystal the guest is taken as an added atom, and has the lowest of 3 forms that r²SCAN relaxed, in holes that a learned potential proposed. That cell is fixed, and has 144 sites and 84 k-points. Any of the host's formula units that are gained or lost count at the bulk's energy. The clean boundary has the same cutoffs and k-points.", "method_of_the_resistance": "Landauer transmission at zero bias between two semi-infinite perfect crystals, from plane-wave PAW DFT in our DFT code, in r²SCAN, PBEsol and LAK (the meta-GGA of Lebeda, Aschebrock and Kümmel), all on one structure. The junction's potential comes from a slab of 472 atoms, with about 15 Å or more of each crystal, k-points that span 38 Å or more, a Gaussian smearing of 0.1 eV and no search for lower electronic states. Each crystal's potential comes from a bulk run of its own. The plane waves fade out smoothly around 540 eV in r²SCAN, 510 eV in PBEsol and 570 eV in LAK. The conductance per area, G, is averaged over the electrons' energies at 300 K, with the atoms at rest, and is summed over 50 inequivalent k-points in r²SCAN, on a fixed mesh of 12×8. With G₁ and G₂ the perfect crystals' ballistic conductances, the specific resistance is 1/G − (1/G₁ + 1/G₂)/2, a formula that takes the arriving electrons' directions to be randomised. 1 fΩ m² is 10⁻¹⁵ Ω m². The junction is one boundary of the periodic cell, cut midway to the next on each side, and not relaxed again. The program's second, refined self-consistent run was left out.", "structure_found_by": "The clean boundary is the lowest that r²SCAN relaxed after a search on learned potentials. Each of its repeats was given 6 guests. 4 independent searches, and one more from their best, made 8,155 trials on the learned NEP89 and PET-MAD-XS, many with annealing, that varied the guests' places and the host's atoms. The learned PET-MAD ranked the best, and another learned potential annealed the lowest again. r²SCAN relaxed 30 candidates, and this is the lowest that ended soundly, as the relaxation's mesh ranked them. No larger repeat was tried, and the search kept the boundary to a layer about 10 Å thick. The host could rebuild, so the added resistance includes any change of the host's own form, and the segregation energy any gain that the clean boundary's search had missed.", "tests": "For three lone O and C atoms at such boundaries in Ru and Cu, finer meshes at the boundary changed the segregation energy by at most 0.025 eV (2.5%). A finer sum over k-points, with 15 Å of each crystal in place of 11, changed the added resistance by at most 3% of itself. Thicker grains weren't tested with a guest. Without one, grains about 1.7 times as thick changed the resistance by 7% in MoSi2, by 4% in Cu and by under 2% in seven other conductors. On 15 ordered grain boundaries in 11 conductors, 25 Å of each crystal in the slab changed the resistance by at most 0.5%. As a second code, SIESTA with TBtrans repeated 21 of our smaller general boundaries and faults in PBEsol, on the same structures and by the same formula. Of those, 9 had guests, and all were drawn at random. Our DFT code's whole resistance differed from SIESTA's by a median 0.9%, and by at most 19%.", "lab_check": "We found no usable measurement of what a known amount of an impurity adds to a boundary's resistance. On elemental metals' clean boundaries this method missed its lab check, as in earlier studies, since real polycrystals resisted up to several times as much. These energies haven't been compared with measurements.", "geometry": {"chosen": "At random, from the boundaries with unlike planes on the two sides that fit a small periodic cell, are turned by over 15° and lie over 10° from a symmetric one, leaving out those near Σ3 to Σ11. It stands for a general boundary, but isn't a draw from a real film's.", "lower grain": {"plane": "(3 -4 0)", "along_x": "[0 0 -1]"}, "upper grain": {"plane": "(2 -11 10)", "along_x": "[-1 -2 -2]"}, "disorientation_deg": 52.2, "that_smallest_equivalent_rotation's_axis_from_the_boundary's_normal_deg": 90, "sigma": 75, "largest_strain_of_either_grain_in_the_plane_percent": 0.0, "r²SCAN_lattice_constants_A": [2.864, 2.864, 2.864]}, "doubts": ["Some of these results are doubtful; see the notes after them."], "guests_per_nm2": 4.88, "segregation_energy_eV": {"r²SCAN": -2.0, "PBEsol": -1.86, "RPBE": -1.69}, "resistance": {"r²SCAN": {"specific_resistance_fOhm_m2": 0.983, "conductance_per_fOhm_m2": 0.512, "perfect_crystal's_ballistic_conductance_per_fOhm_m2": {"lower grain": 1.03, "upper grain": 1.04}, "percent_of_channels_reflected": {"lower grain": 50.1, "upper grain": 50.5}, "percent_that_must_reflect_for_want_of_a_channel_at_the_same_wavevector_of_this_cell": {"lower grain": 4.0, "upper grain": 4.0}, "change_in_the_resistance_on_every_other_k_point_percent": 0.1}, "PBEsol": {"specific_resistance_fOhm_m2": 0.948, "conductance_per_fOhm_m2": 0.5222, "perfect_crystal's_ballistic_conductance_per_fOhm_m2": {"lower grain": 1.03, "upper grain": 1.04}, "percent_of_channels_reflected": {"lower grain": 49.3, "upper grain": 49.7}, "percent_that_must_reflect_for_want_of_a_channel_at_the_same_wavevector_of_this_cell": {"lower grain": 3.0, "upper grain": 4.0}, "change_in_the_resistance_on_every_other_k_point_percent": 0.1}, "LAK": {"specific_resistance_fOhm_m2": 1.03, "conductance_per_fOhm_m2": 0.5007, "perfect_crystal's_ballistic_conductance_per_fOhm_m2": {"lower grain": 1.02, "upper grain": 1.04}, "percent_of_channels_reflected": {"lower grain": 51.1, "upper grain": 51.6}, "percent_that_must_reflect_for_want_of_a_channel_at_the_same_wavevector_of_this_cell": {"lower grain": 4.0, "upper grain": 5.0}, "change_in_the_resistance_on_every_other_k_point_percent": 0.4}}, "its_range_across_methods_as_percent_of_their_mean": 7.9, "resistivity_that_one_such_boundary_across_a_line_every_10_nm_would_add_uOhm_cm": {"r²SCAN": 9.83, "PBEsol": 9.48, "LAK": 10.3}, "the_clean_boundary": {"r²SCAN_energy_J_m2": 1.31, "specific_resistance_fOhm_m2": {"r²SCAN": 0.723, "PBEsol": 0.689, "LAK": 0.778}}, "added_resistance": {"fOhm_m2": {"r²SCAN": 0.26, "PBEsol": 0.259, "LAK": 0.248}, "as_percent_of_the_clean": {"r²SCAN": 36.0, "PBEsol": 37.6, "LAK": 31.9}, "agreement": "Every method has the resistance rise.", "fOhm_m2_on_every_other_k_point": {"r²SCAN": 0.258, "PBEsol": 0.257, "LAK": 0.246}}, "the_boundary": {"about": "In r²SCAN, against the perfect crystal with as many atoms. An atom is disturbed if its dozen or so nearest neighbours lie, as a root mean square, over 0.25 Å from their places on either side, where one of the wrong element counts as missing. Those counts, the distances and the holes are of the host's atoms alone. A guest's neighbours reach to 1.25 times its shortest bond to another element, allowing for the atoms' sizes.", "guests": [{"height_over_the_boundary's_plane_A": 0.0, "neighbours_A": [["Ni", 1.93], ["Ni", 1.96], ["Ni", 1.96], ["Al", 2.08], ["Al", 2.1], ["Al", 2.29]], "Voronoi_volume_A3": 8.8}, {"height_over_the_boundary's_plane_A": 0.2, "neighbours_A": [["C", 1.37], ["Ni", 1.94], ["Ni", 1.96], ["Al", 2.04], ["Al", 2.1]], "Voronoi_volume_A3": 8.2}, {"height_over_the_boundary's_plane_A": 0.8, "neighbours_A": [["Ni", 1.95], ["Ni", 1.99], ["Al", 2.08], ["Al", 2.09], ["Ni", 2.1]], "Voronoi_volume_A3": 9.4}, {"height_over_the_boundary's_plane_A": -0.5, "neighbours_A": [["C", 1.36], ["Al", 1.98], ["Ni", 2.03], ["Ni", 2.1], ["Al", 2.23]], "Voronoi_volume_A3": 9.7}, {"height_over_the_boundary's_plane_A": -0.5, "neighbours_A": [["C", 1.37], ["Ni", 1.84], ["Ni", 1.94], ["Ni", 2.05]], "Voronoi_volume_A3": 10.2}, {"height_over_the_boundary's_plane_A": -0.5, "neighbours_A": [["C", 1.36], ["Ni", 1.9], ["Ni", 2.0], ["Ni", 2.04], ["Ni", 2.25], ["Al", 2.26]], "Voronoi_volume_A3": 8.6}], "the_guest_in_the_bulk": {"sort": "an added atom", "neighbours_A": [["Ni", 1.79], ["Ni", 1.79], ["Al", 2.04], ["Al", 2.04], ["Al", 2.04], ["Al", 2.04]], "Voronoi_volume_A3": 7.5}, "host's_atoms_gained_by_each_repeat": -4, "with_the_guests": {"repeat's_area_A2": 123.0, "excess_volume_A3_per_A2": 0.63, "disturbed_atoms_per_nm2": 41.5, "thickness_of_their_layer_A": 7.0, "change_in_pairs_within_2.67_A_per_nm2": {"Al–Al": 0.8, "Al–Ni": -33.3, "Ni–Ni": 10.6}, "shortest_distances_A": {"Al–Al": {"here": 2.5, "in_the_bulk": 2.86}, "Al–Ni": {"here": 2.3, "in_the_bulk": 2.48}, "Ni–Ni": {"here": 2.47, "in_the_bulk": 2.86}}, "roomiest_hole's_distance_to_its_atoms_A": {"here": 2.53, "in_the_bulk": 1.6}}, "clean": {"repeat's_area_A2": 123.0, "excess_volume_A3_per_A2": 0.29, "disturbed_atoms_per_nm2": 44.7, "thickness_of_their_layer_A": 6.8, "change_in_pairs_within_2.67_A_per_nm2": {"Al–Al": 7.3, "Al–Ni": -33.3, "Ni–Ni": 17.1}, "shortest_distances_A": {"Al–Al": {"here": 2.61, "in_the_bulk": 2.86}, "Al–Ni": {"here": 2.27, "in_the_bulk": 2.48}, "Ni–Ni": {"here": 2.38, "in_the_bulk": 2.86}}, "roomiest_hole's_distance_to_its_atoms_A": {"here": 2.08, "in_the_bulk": 1.6}}}, "structure": {"repeat_in_the_plane_A": [[8.5913, 0.0, 0.0], [-2.8638, 14.3188, 0.0]], "lower_crystal": {"fills_the_heights_below_A": -0.143, "vectors_A": [[-2.8638, 0.0, 0.0], [0.0, -14.3188, 0.0], [0.0, -4.0093, 0.5728]], "atoms_A": [["Ni", 1.432, 12.314, 0.286], ["Al", 0.0, 14.319, 0.0]]}, "atoms_between_A": [["Al", 2.87, 0.0, -0.001], ["Al", 0.0, 0.0, 0.0], ["Al", 5.721, 0.0, 0.001], ["Ni", 1.43, 12.302, 0.213], ["Ni", -1.42, 12.305, 0.217], ["Ni", 4.297, 12.304, 0.232], ["Al", 5.741, 10.291, 0.532], ["Al", 2.868, 10.291, 0.533], ["Al", 0.002, 10.291, 0.536], ["Ni", 1.446, 8.289, 0.883], ["Ni", 4.297, 8.292, 0.884], ["Ni", -1.428, 8.277, 0.885], ["Al", 0.01, 6.296, 1.143], ["Al", 5.718, 6.296, 1.146], ["Al", 2.87, 6.298, 1.162], ["Ni", 4.296, 4.284, 1.461], ["Ni", 1.423, 4.295, 1.463], ["Ni", 7.149, 4.297, 1.468], ["Al", -0.01, 2.299, 1.759], ["Al", 5.713, 2.292, 1.772], ["Al", 2.857, 2.299, 1.776], ["Ni", 1.436, 0.294, 1.992], ["Ni", 7.152, 0.289, 2.003], ["Ni", 4.276, 0.274, 2.018], ["Al", 2.846, 12.586, 2.208], ["Al", 5.752, 12.589, 2.225], ["Al", -0.012, 12.582, 2.232], ["Ni", 4.311, 10.587, 2.498], ["Ni", 1.437, 10.574, 2.518], ["Ni", -1.428, 10.56, 2.531], ["Al", 0.023, 8.597, 2.886], ["Al", 5.729, 8.584, 2.91], ["Al", 2.892, 8.574, 2.913], ["Ni", 7.164, 6.596, 3.135], ["Ni", 1.438, 6.599, 3.192], ["Ni", 4.33, 6.557, 3.213], ["Al", 2.825, 4.591, 3.437], ["Al", -0.028, 4.596, 3.464], ["Al", 5.767, 4.581, 3.475], ["Ni", 1.389, 2.611, 3.788], ["Ni", 7.128, 2.564, 3.791], ["Ni", 4.287, 2.606, 3.826], ["Al", -0.015, 0.578, 3.979], ["Al", 5.697, 0.572, 4.008], ["Al", 2.86, 0.588, 4.02], ["Ni", 4.274, 12.879, 4.141], ["Ni", 1.414, 12.861, 4.205], ["Ni", -1.42, 12.898, 4.258], ["Al", 2.917, 10.841, 4.476], ["Al", 5.747, 10.861, 4.52], ["Al", -0.028, 10.86, 4.521], ["Ni", -1.376, 8.868, 4.971], ["Ni", 1.473, 8.861, 4.997], ["Ni", 4.337, 8.888, 5.01], ["Al", 0.019, 6.889, 5.098], ["Al", 5.836, 6.836, 5.189], ["Al", 2.927, 6.889, 5.225], ["Ni", 4.245, 4.87, 5.344], ["Ni", 1.423, 4.924, 5.458], ["Al", -0.06, 2.857, 5.731], ["Al", 2.803, 2.905, 5.761], ["Al", 5.682, 2.831, 5.777], ["Ni", 1.386, 0.902, 6.005], ["Ni", 7.149, 0.898, 6.033], ["Ni", 4.291, 0.839, 6.062], ["Al", 5.626, 13.206, 6.075], ["Al", 2.876, 13.146, 6.108], ["Al", -0.018, 13.157, 6.226], ["Ni", 1.493, 11.098, 6.305], ["Ni", 4.305, 11.145, 6.475], ["Ni", -1.522, 11.168, 6.572], ["Al", 5.805, 9.0, 6.99], ["C", 0.112, 4.369, 6.995], ["C", 4.953, 4.611, 7.021], ["C", 0.033, 5.724, 7.033], ["Ni", -1.137, 7.217, 7.122], ["Al", 0.087, 9.347, 7.124], ["Ni", 1.482, 7.099, 7.155], ["Ni", 4.551, 6.504, 7.175], ["Al", 3.043, 9.01, 7.185], ["C", 1.916, 2.078, 7.477], ["C", 5.606, 3.629, 7.721], ["Ni", 6.0, 1.778, 8.14], ["Ni", 4.193, 13.508, 8.155], ["Al", -0.076, 1.21, 8.201], ["Al", 2.693, 11.499, 8.23], ["Ni", 2.327, 0.356, 8.238], ["Ni", 0.285, 12.127, 8.29], ["C", -1.824, 10.27, 8.325], ["Al", 1.748, 14.117, 8.334], ["Al", -2.074, 12.681, 8.355], ["Ni", 1.171, 3.56, 8.527], ["Al", 3.633, 2.564, 8.545], ["Al", 7.351, 3.953, 8.719], ["Al", 2.574, 5.546, 8.886], ["Ni", 0.138, 6.051, 9.045], ["Ni", 4.831, 4.841, 9.055], ["Al", 6.273, 6.769, 9.156], ["Ni", -0.803, 8.748, 9.348], ["Ni", 3.939, 7.502, 9.357], ["Al", 1.571, 8.07, 9.399], ["Al", 5.412, 9.404, 9.653], ["Ni", 3.124, 9.923, 9.924], ["Al", 0.789, 10.574, 9.957], ["Ni", -1.539, 11.176, 10.027], ["Al", 4.547, 12.005, 10.115], ["Ni", 2.151, 12.632, 10.231], ["Ni", -2.663, 14.077, 10.242], ["Al", -0.235, 13.334, 10.276], ["Al", 6.435, 0.382, 10.304], ["Ni", 4.057, 1.057, 10.391], ["Al", 1.661, 1.709, 10.44], ["Ni", 7.866, 2.355, 10.472], ["Ni", 3.03, 3.734, 10.65], ["Al", 5.453, 3.063, 10.707], ["Al", 0.668, 4.399, 10.825], ["Ni", 6.885, 5.058, 10.879], ["Al", 4.472, 5.756, 11.173], ["Ni", 2.062, 6.396, 11.181], ["Al", -0.298, 7.063, 11.256], ["Ni", 5.951, 7.732, 11.407], ["Al", 3.578, 8.32, 11.622], ["Ni", 1.215, 8.983, 11.691], ["Al", -1.179, 9.647, 11.785], ["Ni", 5.021, 10.358, 11.869], ["Al", 2.63, 11.038, 12.012], ["Ni", 0.198, 11.696, 12.058], ["Al", -2.172, 12.413, 12.11], ["Ni", 4.022, 13.108, 12.214], ["Al", 1.633, 13.771, 12.304], ["Ni", 2.094, 0.136, 12.355], ["Al", 8.311, 0.799, 12.422], ["Ni", 5.934, 1.462, 12.529], ["Al", 3.548, 2.136, 12.591], ["Ni", 1.174, 2.797, 12.636], ["Al", 7.372, 3.448, 12.757], ["Ni", 4.996, 4.105, 12.974], ["Al", 2.612, 4.763, 12.981], ["Ni", 0.222, 5.425, 13.051], ["Al", 6.448, 6.079, 13.201], ["Ni", 4.087, 6.724, 13.409], ["Al", 1.69, 7.377, 13.455], ["Ni", -0.673, 8.049, 13.514], ["Al", 5.515, 8.725, 13.658], ["Ni", 3.129, 9.392, 13.772], ["Al", 0.722, 10.075, 13.845], ["Ni", -1.689, 10.761, 13.916], ["Al", 4.521, 11.448, 14.019], ["Ni", 2.111, 12.122, 14.11], ["Al", -0.277, 12.804, 14.179], ["Ni", -2.674, 13.486, 14.269], ["Al", 3.53, 14.16, 14.374], ["Ni", 3.997, 0.52, 14.453], ["Al", 1.618, 1.188, 14.507], ["Ni", 7.819, 1.857, 14.622], ["Al", 5.451, 2.502, 14.754], ["Ni", 3.061, 3.176, 14.832], ["Al", 0.689, 3.833, 14.886], ["Ni", 6.908, 4.479, 15.044]], "upper_crystal": {"fills_the_heights_above_A": 15.092, "vectors_A": [[-8.5913, 0.0, 0.0], [2.8638, -14.3188, 0.0], [3.8184, 1.3364, 0.1909]], "atoms_A": [["Ni", -1.683, 4.479, 15.044], ["Al", -4.07, 5.147, 15.14]]}}, "notes_on_the_results": {"doubts": ["The host has changed its form, which the added resistance includes. With the guests taken out again, r²SCAN relaxes it to 1.34 eV a repeat above the clean form, where it has 0.776 fΩ m² against the clean form's 0.723.", "Fewer than two of the independent searches ended on a form that r²SCAN puts within 0.03 J/m² of this one, so a lower one may well exist.", "Of the clean boundary. In r²SCAN, PBEsol and LAK: a crystal's potential in the slab strays from its bulk's by over 0.15 eV somewhere, so the slab may be too short."]}, "run_times": ["search for the boundary's low forms, on the learned potentials NEP89, PET-MAD-XS and PET-MAD, 5 runs: 7,960 to 8,077 s each on 32 vCPUs (AMD EPYC).", "anneals by molecular dynamics, and relaxations with a learned potential, and not DFT, 3 runs (314 to 322 atoms): 575 to 655 s each on one shared H100.", "r²SCAN relaxation of a form of the boundary, in our DFT code, 30 runs (314 to 322 atoms): 212 to 1,095 s each on 16 vCPUs (AMD EPYC, AMD EPYC 9755, AMD EPYC 9R45, Intel Xeon, Intel Xeon 6975P-C, Intel Xeon Platinum 8488C).", "r²SCAN single points of the grains' perfect crystals, in our DFT code, 2 runs (2 atoms): 10 to 21 s each on one H200.", "r²SCAN relaxation of the clean boundary, in our DFT code (310 atoms): 15 s on one H200.", "relaxations of the guest in the perfect crystal's holes, on the learned potential PET-MAD (145 atoms): 88 s on 32 vCPUs (Intel Xeon).", "r²SCAN relaxation of the guest in the perfect crystal, in our DFT code, 3 runs (145 atoms): 11 to 16 s each on one H200.", "r²SCAN single point of the perfect supercell, in our DFT code, 2 runs (144 atoms): 7 to 56 s each on one H200.", "r²SCAN single point of the guest in the perfect crystal, in our DFT code (145 atoms): 69 s on one H200.", "PBEsol relaxation of the bulk, in our DFT code (2 atoms): 6 s on 16 vCPUs (AMD EPYC).", "PBEsol single point of the guest in the perfect crystal, in our DFT code (145 atoms): 37 s on one H200.", "PBEsol single point of the perfect supercell, in our DFT code (144 atoms): 54 s on one H200.", "RPBE relaxation of the bulk, in our DFT code (2 atoms): 6 s on 16 vCPUs (AMD EPYC).", "RPBE single point of the guest in the perfect crystal, in our DFT code (145 atoms): 38 s on one H200.", "RPBE single point of the perfect supercell, in our DFT code (144 atoms): 29 s on one H200.", "r²SCAN single point of the bicrystal with its guests, in our DFT code (314 atoms): 86 s on one H100.", "PBEsol single point of the bicrystal with its guests, in our DFT code (314 atoms): 46 s on one H100.", "PBEsol single points of the grains' perfect crystals, in our DFT code (2 atoms): 18 s on one H200.", "RPBE single point of the bicrystal with its guests, in our DFT code (314 atoms): 39 s on one H100.", "RPBE single points of the grains' perfect crystals, in our DFT code (2 atoms): 11 s on one H200.", "r²SCAN single point of the bicrystal, in our DFT code (310 atoms): 71 s on one H200.", "PBEsol single point of the bicrystal, in our DFT code (310 atoms): 29 s on one H200.", "RPBE single point of the bicrystal, in our DFT code (310 atoms): 30 s on one H200.", "r²SCAN transmission in our DFT code, 2 runs (466 to 472 atoms): 377 to 691 s each on one H100.", "PBEsol transmission in our DFT code (472 atoms): 338 s on one H100.", "LAK transmission in our DFT code (472 atoms): 785 s on one H100.", "r²SCAN transmission in our DFT code (470 atoms): 350 s on one H200.", "PBEsol transmission in our DFT code (470 atoms): 267 s on one H200.", "LAK transmission in our DFT code (470 atoms): 378 s on one H200.", "r²SCAN relaxation of the boundary with its guests taken out again, in our DFT code (302 atoms): 21 s on one H100."]}